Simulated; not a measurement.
{"formula": "Ca2LaZn2Si2", "space_group": "R-3m", "property": "electric field gradients and quadrupole couplings", "method": {"name": "r²SCAN+rVV10", "program": "dft", "known_error": "In our tests on 74 crystals, 83 quadrupole couplings of various elements lay typically 10% from the measured ones, and within 25% four times in five, though small ones can be far off."}, "notes": ["The gradients are for atoms at rest. Vzz is the tensor's principal value of largest size. A coupling is the size of eQVzz/h, for the isotope's tabulated quadrupole moment Q (Stone, IAEA, INDC(NDS)-0833, 2021)."], "caution": "Some of these results are doubtful; see the notes after them.", "values": {"sites": {"Ca": {"Vzz_1e21_V_per_m2": -0.17, "asymmetry": 0.0, "isotope": "43Ca", "quadrupole_coupling_size_MHz": 0.166, "highest_NQR_line_MHz": 0.036}, "La": {"Vzz_1e21_V_per_m2": 2.46, "asymmetry": 0.0, "Vzz_axis": "along c", "isotope": "139La", "quadrupole_coupling_size_MHz": 12.3, "highest_NQR_line_MHz": 2.63}, "Zn": {"Vzz_1e21_V_per_m2": 5.75, "asymmetry": 0.0, "isotope": "67Zn", "quadrupole_coupling_size_MHz": 17.0, "highest_NQR_line_MHz": 5.09}, "Si": {"Vzz_1e21_V_per_m2": -0.22, "asymmetry": 0.0}}}, "structure": {"cell": {"a": 4.162, "c": 35.574}, "sites": [["Ca", "6c", 0, 0, 0.119], ["La", "3a", 0, 0, 0], ["Zn", "6c", 0, 0, 0.3946], ["Si", "6c", 0, 0, 0.2724]], "relaxed_in": "r²SCAN+rVV10", "starting_structure": "a calculated one from the Alexandria database"}, "ground_state": {"method": "r²SCAN+rVV10", "program": "dft", "energy_above_hull_meV_per_atom": 53, "magnetic_order": "none"}, "notes_on_the_results": {"notes": ["At Ca, Zn and Si, a coarser mesh of k-points may change the gradient by up to a quarter, or by 0.04 × 10²¹ V/m² where it is small."]}, "run_times": {"this_property": ["r²SCAN+rVV10 single point with electric field gradients, 2 runs (7 atoms): 6 s (1,250 k-points) and 16 s (2,700 k-points) on 16 vCPUs."]}}